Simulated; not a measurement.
{"formula": "Cs3Na2LaCl9", "space_group": "P-3m1", "property": "magnetic ground state among collinear orders", "method": {"name": "r²SCAN+rVV10", "program": "dft", "known_error": "On oxides and halides that come out as metals without a U in our tests, it told rightly whether a magnet has a net moment or is an antiferromagnet in 25 of 44, and gave moments to 32 of 38 that have no magnetic order. Its competing phases and elements may have used any of our builds. Put on one zero, their energies agreed within 0.13 meV per atom in nine of ten, but about one magnetic run in fifty ended in another state."}, "notes": ["The moments are spins alone, and a site's is that within a sphere whose radius is about 0.4 of its atom's shortest bond.", "A label such as Cl1 counts that element's sites, in the structure's order.", "Without a U, r²SCAN+rVV10 can turn an insulating oxide or halide with moments into a metal.", "r²SCAN+rVV10 can give a metal moments that are too large, or that the real one lacks, and can choose the wrong order."], "caution": "Some of these results are doubtful; see the notes after them.", "structure": {"cell": {"a": 7.545, "c": 9.609}, "sites": [["Cs", "1a", 0, 0, 0], ["Cs", "2d", "1/3", "2/3", 0.3236], ["Na", "2d", "1/3", "2/3", 0.8354], ["La", "1b", 0, 0, 0.5], ["Cl", "3e", 0.5, 0, 0], ["Cl", "6i", 0.1697, 0.8303, 0.6686]], "relaxed_in": "r²SCAN+rVV10", "starting_structure": "a calculated one from the Alexandria database"}, "values": {"magnetic_order": "ferromagnetic", "kind_of_order_is_decided_in_this_method": false, "net_moment_μB_per_formula_unit": 1.0, "magnetisation_T": 0.025, "site_moments_μB": {"Cl1": 0.27}, "spin_polarisation_at_fermi_level_percent": -88, "whole_band_gap_of_the_insulating_spin_eV": 5.47, "list_of_orders": [{"order": "parallel spins", "energy_meV_per_magnetic_atom": 0}, {"order": "spins opposed in none of the Cl1–Cl1 pairs at 6.53 Å and all at 9.61 Å", "energy_meV_per_magnetic_atom": 0.2}, {"order": "spins opposed in all of the Cl1–Cl1 pairs at 6.53 Å and none at 9.61 Å (0.2 μB on only 2/3 of the Cl)", "energy_meV_per_magnetic_atom": 15.7}, {"order": "no moments", "energy_meV_per_magnetic_atom": 27}]}, "ground_state": {"method": "r²SCAN+rVV10", "program": "dft", "energy_above_hull_meV_per_atom": 84}, "notes_on_the_results": {"notes": ["By their coarse meshes of k-points, the list's energies can be several meV off.", "The polarisation is averaged over about 0.1 eV, and is negative since it favours the minority spin.", "The magnetic order is undecided, since the lowest states are too close to rank with confidence. One of them has opposed spins and no net moment, and the values are for another.", "This is the lowest state found from six collinear starts. The list's distances and energies, per magnetic atom, are from rougher runs with fewer k-points, on the structure relaxed from parallel spins. With the full k-points, and relaxed only where that promised a gain, the best other state lies 0.1 meV per magnetic atom higher. The atoms that count as magnetic here are 1/3 of the Cl.", "The ground state's Fermi level lies about 0.1 eV below a gap of about 5.2 eV, with 1 hole between them for every 15 atoms. It is a half-metal, with its gap in the majority spin. The polarisation's average reaches an edge of that gap, so the polarisation isn't a half-metal's 100% in the other spin, and the crystal may only be near one."]}}